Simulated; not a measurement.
{"formula": "Cu2HgSnTeSe3", "space_group": "Cm", "property": "electronic permittivity and Born charges", "method": {"name": "HSE06 perturbation theory, with the ions held, on the structure from r²SCAN+rVV10", "program": "dft", "known_error": "In our tests of HSE06 on 19 crystals without moments, the electronic permittivity was typically 2% from the measured one, and at worst 35% too low."}, "notes": ["HSE06, or a U, can also open a gap in a crystal that is really a metal, and an insulator's response then doesn't apply to it.", "The structure's stability wasn't tested in HSE06.", "The remaining notes are on the crystal's structure and ground state.", "The ground state's two gaps alone don't show whether spin–orbit coupling has inverted the bands.", "r²SCAN+rVV10 puts Cu's and Ag's filled d levels too high, so such a compound's gap is typically 0.6 to 1.1 eV too narrow, and can close."], "caution": "Some of these results are doubtful; see the notes after them.", "values": {"electronic_permittivity": null, "refractive_index": null, "principal_refractive_indices": null, "birefringence": null, "reflectance_below_the_gap": null, "electronic_polarisability_Å3_per_formula_unit": null, "electronic_permittivity_tensor": null, "born_charges_e": null}, "structure": {"cell": {"a": 8.395, "b": 8.381, "c": 7.148, "beta": 125.47}, "sites": [["Cu", "4b", 0, 0.2364, 0], ["Hg", "2a", 0.4913, 0, 0.4813], ["Sn", "2a", 0.9774, 0, 0.4819], ["Te", "2a", 0.381, 0, 0.7805], ["Se", "2a", 0.8843, 0, 0.7687], ["Se", "4b", 0.3508, 0.2574, 0.2052]], "relaxed_in": "r²SCAN+rVV10", "starting_structure": "a calculated one from the Open Quantum Materials Database"}, "ground_state": {"method": "r²SCAN+rVV10", "program": "dft", "energy_above_hull_meV_per_atom": 30, "magnetic_order": "none"}, "notes_on_the_results": {"notes": ["The numbers that follow are only as calculated, and are too unsure to count as results. The response to a field didn't converge with the k-points of our usual mesh, and no finer one was run. In HSE06 the least direct gap is under our limit of 0.3 eV, below which the response to a field may not be converged.", "Electronic permittivity ε∞, with the ions held: 10.26 along b, and from 10.16 to 10.93 in the plane of a and c, with a mean of 10.45. Well below the gap and above the vibrations, the mean gives a refractive index of 3.233, and the birefringence is 0.119.", "Born charges in e, as means over directions: Cu +1.15 (principal values +0.95, +1.24 and +1.26), Hg +3.10, Sn +2.83, Te −1.62 (principal values −2.45, −1.44 and −0.96), Se1 −2.22 (principal values −3.07, −2.19 and −1.39), Se2 −2.20 (principal values −3.23, −1.90 and −1.47).", "The crystal has no gap in r²SCAN+rVV10, and a separate run found one of 0.29 eV in HSE06. Band gap in HSE06, with spin–orbit coupling: 0.19 eV, against 0.29 eV without it.", "Where the gap without exact exchange is narrow or closed, as it is here, HSE06's electronic permittivity can be far off."]}, "run_times": {"this_property": ["HSE06 single point (8 atoms, 36 k-points): 21 s on 16 vCPUs (AMD EPYC).", "HSE06 DFPT permittivity and Born charges with their ground state (8 atoms, 36 k-points): 25 min on 16 vCPUs (AMD EPYC).", "Together these used 6.6 vCPU-hours."]}}